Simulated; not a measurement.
{"step": "CH3* → CH2* + H*", "covered_by": "CH3*, 5 in the cell, or 5.3 a nm²", "face": "NiAl(110)", "about": "Part of a network of reactions for the thermal atomic layer deposition of NiAl on itself. The slab was cut from the crystal at rev-vdW-DF2's lattice (a = 2.881 Å), and is 6.2 Å thick, with its lowest 50% of atoms held and Al and Ni outermost. In rev-vdW-DF2 it had the lowest surface energy of 8 endings of 5 low-index faces that aren't polar, each in its smallest cell, at chemical potentials midway between those of the film's equilibria with its two neighbouring solids. In rev-vdW-DF2's tests of this slab with Cl, CO and an adatom, a finer k-mesh than the energies' moved an energy of adsorption by up to 0.02 eV (1.2%), a wider cell (where the site was the same) by 0.01 eV (1.1%), and more held layers by 0.04 eV (2.9%), where the percentages are of those energies' mean size.", "method": "Plane-wave PAW DFT in our DFT code. rev-vdW-DF2 made the structures and vibrations, from starts that learned potentials proposed, and r²SCAN+rVV10, optB88-vdW and RPBE are single points on those structures. optB88-vdW is close kin to rev-vdW-DF2, so their agreement shows little. RPBE has no dispersion, so it binds large fragments too weakly, to the slab and to each other. A star marks what is adsorbed. Energies are electronic, with no zero-point energy unless they say so. PET-MAD ran with D3 dispersion. The slab is Al32Ni32, with its lowest 32 atoms held, in a cell of 0.94 nm² by 22.5 Å, with a dipole correction. Its k-mesh is 2×2 shifted for structures and 3×3 for energies, which are extrapolated from a Gaussian smearing of 0.2 eV. Each energy had a search for lower electronic states. rev-vdW-DF2's also tested for a magnet, and the other methods have spin only where it found one. In a bond or a structure the slab's atoms are marked (s) and the layer's (l), and z is from the slab's highest atom under the layer alone. Atoms count as bonded within 1.22 times the sum of their covalent radii plus 0.1 Å, and hollows of different stacking aren't told apart. Wavenumbers are with the slab held still, so by the reduced mass the stretch of a bond to one of its atoms is too low, by up to about half where that atom is much the lighter. The layer is held still too, so the stretch of a heavy atom's bond to one of its light atoms can be several times too low. The layer's copies are spectators, and whatever the equation names is added to them. Every structure has that same count, which stay whole on the slab but are arranged anew, and its energy is taken against the layer alone, as its own search arranged it, which needn't be the lowest way. What is added can squeeze the spectators into the rest of a small cell, which can cost more than on a wide face at this coverage. Only a metal atom that is added, bare or in a complex, may bond to spectators, and not if one of its ligands is their like. Any other bond to one counts as another species, and so as another step. Whether such a layer would form, or last at a process's temperature, isn't tested here. Each reactant and product is at its lowest found, in a cell of its own with the whole layer.", "the_layer_alone_in_rev-vdW-DF2": {"copies_by_their_bonds": {"C to 1 Al and 2 Ni": 2, "C to 1 Al": 2, "C to 1 Al and 1 Ni": 1}}, "search": "The learned potential PET-MAD began 18 scans and 40 guesses with the bonds half made, tried tops in 64 further arrangements of the spectators, and refined the lowest. DFT tried 3 of its lowest paths, and a lower one may exist. Moves between sites, of the spectators too, are taken to be faster than the step.", "known_errors": ["Against 15 barriers of small molecules on Ru, Rh, Ir and NiAl, derived from measurements (three are those of functionals that match molecular beams, one of them RPBE), the mean absolute error was 0.41 eV (46% of the mean size) in rev-vdW-DF2, 0.50 (55%) in r²SCAN+rVV10, 0.35 (39%) in optB88-vdW and 0.16 (18%) in RPBE. On average rev-vdW-DF2 put the 7 from the gas 0.56 eV (77%) too low, the 5 splittings on the surface 0.29 eV (31%) too low and the 3 recombinations 0.28 eV (22%) too high. In rev-vdW-DF2, 29 differences between them of over 0.2 eV (0.87 on average) were 58% off, and 86% had the right sign. So rev-vdW-DF2 missed our pass mark (0.2 eV and 25%, with differences under 50% off and 85% right in sign). RPBE met it. Trends between faces are barely tested. No measured case had a halogen, a precursor or a large ligand, or was on Mo or a silicide.", "That check is of clean faces. Among spectators only two values were checked, water's binding among O on Ru and CO's barrier to burning among O on Rh (with 0.44 of a layer, against the measured 0.5), and the mean absolute error was 0.18 eV (20% of the mean size) in rev-vdW-DF2, 0.33 (37%) in r²SCAN+rVV10, 0.18 (21%) in optB88-vdW and 0.27 (30%) in RPBE. These are too few for a pass.", "A lower arrangement may exist. A fragment that is no step's reactant has seldom had such a start.", "Of 161 random states and tops on covered faces, a search twice as long from another seed found one lower by over 0.1 eV for 29 (18%), by 1.12 eV at most, and only a higher one for 25. It found one for 1 of the 2 that had none.", "In 14 random cases with no spin in the narrower cells, VASP's r²SCAN+rVV10 gave the saddles' heights over their two ends within 0.008 eV of this program's on average (1.0% of their mean size), and 0.04 eV at worst."], "outcome": "The top is a saddle that was converged on DFT's forces, with a negative curvature along its mode. DFT relaxations from its two sides gave the structures before and after it. Those could stop at 0.05 eV/Å, so either may be a shelf and no true minimum.", "top_above_the_reactants_eV": {"covered": {"rev-vdW-DF2": 0.88, "r²SCAN+rVV10": 0.85, "optB88-vdW": 0.95, "RPBE": 1.03, "range": "0.18 eV, 19% of their mean size (0.10 eV without RPBE)"}, "clean": {"rev-vdW-DF2": 0.87, "r²SCAN+rVV10": 0.89, "optB88-vdW": 0.92, "RPBE": 0.96}}, "top_above_the_products_eV": {"covered": {"rev-vdW-DF2": 0.61, "r²SCAN+rVV10": 0.57, "optB88-vdW": 0.7, "RPBE": 0.69, "range": "0.13 eV, 20% of their mean size (0.13 eV without RPBE)"}, "clean": {"rev-vdW-DF2": 0.48, "r²SCAN+rVV10": 0.53, "optB88-vdW": 0.5, "RPBE": 0.43}}, "reaction_energy_eV": {"covered": {"rev-vdW-DF2": 0.27, "r²SCAN+rVV10": 0.28, "optB88-vdW": 0.24, "RPBE": 0.34, "range": "0.10 eV, 35% of their mean size (0.04 eV without RPBE)", "signs": "agree"}, "clean": {"rev-vdW-DF2": 0.4, "r²SCAN+rVV10": 0.36, "optB88-vdW": 0.43, "RPBE": 0.53}}, "rise_of_the_top_from_the_clean_face_eV": {"rev-vdW-DF2": -0.07, "r²SCAN+rVV10": -0.1, "optB88-vdW": -0.08, "RPBE": 0.08, "range": "0.18 eV, of values near zero (0.03 eV without RPBE)", "signs": "differ, but only by RPBE's"}, "rates": {"about": "By transition-state theory, at kT/h over the highest in free energy of the top and the two sides, with no tunnelling, diffusion or count of equivalent paths. Where two fragments meet, a constant is per site, and is to be multiplied by both coverages. The adsorbate's atoms vibrate harmonically on a rigid slab, with imaginary modes and those under 50 cm⁻¹ raised to that, which understates the entropy of what is loosely bound. They leave out the layer's own vibrations and the entropy of its arrangements.", "°C": [200, 300, 400], "forward": {"rev-vdW-DF2_zero_point_change_to_the_top_eV": -0.14, "rev-vdW-DF2_prefactor_over_the_top_at_300_°C_per_s": "5.4e+12", "log10_rate_constant_per_s": {"rev-vdW-DF2": [4.7, 6.2, 7.2], "r²SCAN+rVV10": [5.1, 6.4, 7.4], "optB88-vdW": [4.0, 5.6, 6.7], "RPBE": [3.1, 4.9, 6.1], "range": [2.0, 1.5, 1.3], "range_without_RPBE": [1.1, 0.8, 0.7]}}, "backward": {"rev-vdW-DF2_zero_point_change_to_the_top_eV": -0.01, "rev-vdW-DF2_prefactor_over_the_top_at_300_°C_per_s": "1.1e+13", "log10_rate_constant_per_s": {"rev-vdW-DF2": [6.6, 7.7, 8.6], "r²SCAN+rVV10": [6.9, 8.1, 8.8], "optB88-vdW": [5.6, 6.9, 7.9], "RPBE": [5.7, 7.1, 8.0], "range": [1.3, 1.2, 0.9], "range_without_RPBE": [1.3, 1.2, 0.9]}}}, "in_rev-vdW-DF2": {"apart": {"CH3*": "C to 1 Al and 2 Ni", "CH2*": "C to 2 Al and 1 Ni", "H*": "H to 1 Al and 2 Ni"}, "along_the_path": {"before": {"eV_against_the_top_on_the_structures_mesh": -0.81, "parting_C1–H4_Å": 1.11, "bonded": "C to 1 Al and 2 Ni"}, "top": {"eV_against_the_top_on_the_structures_mesh": 0.0, "parting_C1–H4_Å": 1.82, "bonded": "C to 1 Al and 2 Ni; H to 1 Ni"}, "after": {"eV_against_the_top_on_the_structures_mesh": -0.23, "parting_C1–H4_Å": 2.6, "bonded": "C to 1 Al and 2 Ni; H to 1 Al and 1 Ni"}}, "at_the_top": {"bonds_to_the_slab_Å": {"C1–Ni(s)": [2.02, 2.1], "C1–Al(s)": [2.09], "H4–Ni(s)": [1.5]}, "own_bonds_Å": {"C1–H2": 1.1, "C1–H3": 1.11}, "bader_charge_e": -0.83, "bader_charges_e": {"C1": -0.78, "H2": 0.04, "H3": 0.03, "H4": -0.12}, "work_function_eV": {"the_layer_alone": 4.12, "with_it": 3.94}, "wavenumbers_cm-1": "747i 229 322 345 459 471 703 843 1333 1823 2877 2980", "to_the_nearest_spectators_Å": ["H2–H(l) 2.10", "H3–H(l) 2.22", "H2–H(l) 2.35"], "structure_Å": "C1 0.00 0.00 1.08; H2 -0.27 0.82 1.75; H3 0.46 -0.75 1.75; H4 -1.72 -0.58 1.12; Al(s) 1.31 -0.78 -0.36; Ni(s) -1.27 -0.74 -0.31; Ni(s) 0.41 1.43 -0.40; H(l) -0.46 2.83 2.36; H(l) 0.59 -2.86 2.41; H(l) -2.44 1.71 1.89"}}, "run_times": ["a search for a fragment's layers with the learned potential PET-MAD (128 atoms): 3,520 s on 16 vCPUs (AMD EPYC).", "anneals by molecular dynamics, and relaxations with a learned potential, and not DFT (84 atoms): 90 s on one shared H100.", "relaxations with a learned potential, and not DFT (84 atoms): 2 s on one shared H100.", "rev-vdW-DF2 relaxation of a slab in our DFT code, 5 runs (84 atoms): 40 to 129 s each on 16 vCPUs (AMD EPYC).", "rev-vdW-DF2 single point on a slab in our DFT code, with a search for lower electronic states, 3 runs (84 to 88 atoms): 45 to 150 s each on 16 vCPUs (AMD EPYC, Intel Xeon).", "a search for a fragment's poses with the learned potential PET-MAD (68 atoms): 103 s on 16 vCPUs (AMD EPYC).", "a search for a step's saddles with the learned potential PET-MAD, 2 runs (68 to 88 atoms): 363 to 1,217 s each on 16 vCPUs (AMD EPYC).", "a search for a fragment's poses among spectators with the learned potential PET-MAD (88 atoms): 213 s on 16 vCPUs (AMD EPYC).", "rev-vdW-DF2 search for a saddle and its ends in our DFT code, with the learned potential PET-MAD choosing the steps (88 atoms): 469 s on 16 vCPUs (AMD EPYC).", "r²SCAN+rVV10 single point on a slab in our DFT code, with a search for lower electronic states, 2 runs (84 to 88 atoms): 67 to 252 s each on 16 vCPUs (AMD EPYC, Intel Xeon).", "optB88-vdW single point on a slab in our DFT code, with a search for lower electronic states, 2 runs (84 to 88 atoms): 28 to 35 s each on 16 vCPUs (AMD EPYC).", "RPBE single point on a slab in our DFT code, with a search for lower electronic states, 2 runs (84 to 88 atoms): 24 to 64 s each on 16 vCPUs (AMD EPYC, Intel Xeon).", "rev-vdW-DF2 force constants of an adsorbate by finite differences in our DFT code (88 atoms): 579 s on 16 vCPUs (Intel Xeon)."]}